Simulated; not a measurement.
{"formula": "Ce2Ir4GeSi3", "space_group": "P-4m2", "property": "Bader charges", "method": {"name": "r²SCAN, with Bader's analysis of the density", "program": "our DFT code", "known_error": "In our tests on over 100 crystals, our DFT code's and VASP's mean charges of an element differed by 0.01 e in the median, and by about 0.3 e at most, in perchlorates, where our DFT code's match a calculation with all the electrons."}, "notes": ["Sites are numbered by element in the order of the structure's list, and are given only where an element's atoms differ by 0.05 e or more.", "A Bader charge is not an oxidation state: in a salt it's usually smaller, and in an alloy it also counts how the atoms share the space.", "Our own script averages the atoms' charges, and gives any maximum of the density on a bond between two like atoms of a non-metal or metalloid to those atoms.", "Electrons between the atoms, as in an electride, count as an atom's unless the density has a maximum there.", "The values leave out spin–orbit coupling.", "The remaining notes are on the crystal's structure and ground state.", "r²SCAN leaves the 4f electron of trivalent Ce at the Fermi level, which can make an insulator a metal. A partly filled 4f shell has several states in r²SCAN, and a calculation can end in one that is up to 0.1 eV per atom above the lowest.", "r²SCAN can give a metal moments that are too large, or that the real one lacks, and can choose the wrong order."], "caution": "The crystal's structure or ground state is in some doubt; see the notes after the results.", "structure": {"cell": {"a": 4.182, "c": 9.9}, "sites": [["Ce", "2g", 0, 0.5, 0.2551], ["Ir", "1a", 0, 0, 0], ["Ir", "1b", 0.5, 0.5, 0], ["Ir", "2g", 0, 0.5, 0.6317], ["Ge", "1c", 0.5, 0.5, 0.5], ["Si", "1d", 0, 0, 0.5], ["Si", "2g", 0, 0.5, 0.8722]], "relaxed_in": "r²SCAN", "starting_structure": "a calculated one from the Alexandria database"}, "values": {"mean_charges_e": {"Ce": 1.63, "Ir": -1.59, "Ge": 0.32, "Si": 0.93}, "charges_of_unlike_sites_e": {"Ir1": -1.39, "Ir2": -1.38, "Ir3": -1.8, "Si1": 0.74, "Si2": 1.02}, "mean_basin_volumes_Å3": {"Ce": 18.6, "Ir": 22.3, "Ge": 13.6, "Si": 11.1}}, "ground_state": {"method": "r²SCAN", "program": "our DFT code", "energy_above_hull_meV_per_atom": 0, "magnetic_order": "antiferromagnetic", "kind_of_order_is_decided_in_this_method": false}, "notes_on_the_results": {"notes": ["The remaining notes are on the crystal's structure and ground state.", "The magnetic order is undecided, since the lowest states are too close to rank with confidence."]}, "run_times": {"this_property": ["Our DFT code, r²SCAN single point with Bader charges (20 atoms, 288 k-points, spin-polarised): 97 s on 16 vCPUs (AMD EPYC)."]}}